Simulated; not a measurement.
{"step": "CH3C(CH3)N* → CH3C(CH2)N* + H*", "face": "ε-TaN(10-11)", "about": "Part of a network of reactions for the thermal atomic layer deposition of TaN on itself. The slab was cut from the crystal at rev-vdW-DF2's lattice (a = 5.210, c = 2.913 Å), and is 9.2 Å thick, with its lowest 58% of atoms held and N outermost. In rev-vdW-DF2 it had the lowest surface energy of 12 endings with the film's own formula, of 4 low-index faces that aren't polar, each in its smallest cell. In rev-vdW-DF2's tests of this slab with Cl, CO and an adatom, a finer k-mesh than the energies' moved an energy of adsorption by up to 0.02 eV (0.7%), a wider cell (where the site was the same) by 0.006 eV (0.3%), and more held layers by 0.03 eV (1.1%), where the percentages are of those energies' mean size. Vibrations are taken on a rigid slab, so by the reduced mass the stretch of a bond to one of its N, other than H's, can be a quarter or more too low. The film is taken to be this form of the crystal, though it may grow in another, or be amorphous.", "method": "Plane-wave PAW DFT in our DFT code. rev-vdW-DF2 made the structures and vibrations, from starts that learned potentials proposed, and r²SCAN+rVV10, optB88-vdW and RPBE are single points on those structures. optB88-vdW is close kin to rev-vdW-DF2, so their agreement shows little, and RPBE has no dispersion, so it binds large fragments too weakly. A star marks what is adsorbed. Each fragment is alone in its cell on a clean face, where a film that grows is crowded and rough. Energies are electronic, with no zero-point energy unless they say so. The slab is Ta48N48, with its lowest 56 atoms held, in a cell of 1.12 nm² by 27.5 Å, with a dipole correction. Its k-mesh is 2×2 shifted for structures and 3×3 shifted for energies, which are extrapolated from a Gaussian smearing of 0.2 eV. Each energy had a search for lower electronic states. rev-vdW-DF2's also tested for a magnet, and the other methods have spin only where it found one. Wavenumbers are with the slab held still, so by the reduced mass the stretch of a bond to one of its atoms is too low, by up to about half where that atom is much the lighter. Reactants and products are each at their lowest found, and apart, from runs that aren't among those timed here. Atoms count as bonded within 1.22 times the sum of their covalent radii plus 0.1 Å, and hollows of different stacking aren't told apart.", "search": "The learned potential PET-MAD began 18 scans and 40 guesses with the bonds half made, and refined the lowest, which it also tried at 24 other places. Another learned potential climbed from 32 copies of the lowest tops. DFT tried 4 of the lowest paths, and a lower one may exist. Moves between sites and conformers are taken to be faster than the step. One calculator jumped between all these structures, which is the likely cause of any warning on its trajectory's energy.", "known_errors": ["Against 15 barriers of small molecules on Ru, Rh, Ir and NiAl, derived from measurements (three are those of functionals that match molecular beams, one of them RPBE), the mean absolute error was 0.41 eV (46% of the mean size) in rev-vdW-DF2, 0.50 (55%) in r²SCAN+rVV10, 0.35 (39%) in optB88-vdW and 0.16 (18%) in RPBE. On average rev-vdW-DF2 put the 7 from the gas 0.56 eV (77%) too low, the 5 splittings on the surface 0.29 eV (31%) too low and the 3 recombinations 0.28 eV (22%) too high. In rev-vdW-DF2, 29 differences between them of over 0.2 eV (0.87 on average) were 58% off, and 86% had the right sign. So rev-vdW-DF2 missed our pass mark (0.2 eV and 25%, with differences under 50% off and 85% right in sign). RPBE met it. Trends between faces are barely tested. No measured case had a halogen, a precursor or a large ligand, or was on Mo or a silicide.", "A random 162 steps were searched again on PET-MAD alone, about three times as hard and from another seed. In rev-vdW-DF2 its top was over 0.1 eV lower (about 14% of a typical barrier) in 24, and that much higher in 11. Only 10 of the lower ones were converged saddles that lead to the products, and those were at most 0.5 eV lower.", "As a test of the program alone, VASP made r²SCAN+rVV10 single points on the same structures for 1099 steps of smaller fragments without spin. Its barriers differed from our DFT code's by a mean 0.004 eV (0.6% of their mean size), and by at most 0.03."], "outcome": "The top is a saddle that was converged on DFT's forces, with a negative curvature along its mode. DFT relaxations from its two sides gave the structures before and after it. Those could stop at 0.05 eV/Å, so either may be a shelf and no true minimum.", "top_above_the_reactants_eV": {"rev-vdW-DF2": 0.66, "r²SCAN+rVV10": 0.65, "optB88-vdW": 0.74, "RPBE": 0.84, "range": "0.19 eV, 26% of their mean size (0.09 eV without RPBE)"}, "reaction_energy_eV": {"rev-vdW-DF2": -1.12, "r²SCAN+rVV10": -1.35, "optB88-vdW": -1.04, "RPBE": -0.67, "range": "0.68 eV, 65% of their mean size (0.31 eV without RPBE)", "signs": "agree"}, "rates": {"about": "By transition-state theory, at kT/h over the highest in free energy of the top and the two sides, with no tunnelling, diffusion or count of equivalent paths. Where two fragments meet, a constant is per site, and is to be multiplied by both coverages. The adsorbate's atoms vibrate harmonically on a rigid slab, with imaginary modes and those under 50 cm⁻¹ raised to that, which understates the entropy of what is loosely bound.", "°C": [200, 300, 400], "forward": {"rev-vdW-DF2_zero_point_change_to_the_top_eV": -0.12, "rev-vdW-DF2_prefactor_over_the_top_at_300_°C_per_s": "4.7e+12", "log10_rate_constant_per_s": {"rev-vdW-DF2": [6.8, 7.9, 8.6], "r²SCAN+rVV10": [7.0, 8.0, 8.7], "optB88-vdW": [6.1, 7.3, 8.1], "RPBE": [5.0, 6.3, 7.3], "range": [2.0, 1.7, 1.4], "range_without_RPBE": [0.9, 0.7, 0.6]}}, "backward": {"rev-vdW-DF2_zero_point_change_to_the_top_eV": -0.02, "rev-vdW-DF2_prefactor_over_the_top_at_300_°C_per_s": "4.2e+13", "log10_rate_constant_per_s": {"rev-vdW-DF2": [-5.3, -1.9, 0.4], "r²SCAN+rVV10": [-7.6, -3.8, -1.2], "optB88-vdW": [-5.3, -1.9, 0.4], "RPBE": [-2.4, 0.5, 2.5], "range": [5.2, 4.3, 3.7], "range_without_RPBE": [2.3, 1.9, 1.6]}}}, "in_rev-vdW-DF2": {"apart": {"CH3C(CH3)N*": "C to 1 Ta; N to 3 Ta", "CH3C(CH2)N*": "C to 1 Ta; C to 2 Ta; N to 3 Ta", "H*": "H to 2 Ta"}, "along_the_path": {"before": {"eV_against_the_top_on_the_structures_mesh": -0.51, "parting_C6–H7_Å": 1.11, "bonded": "N to 2 Ta"}, "top": {"eV_against_the_top_on_the_structures_mesh": 0.0, "parting_C6–H7_Å": 1.54, "bonded": "C to 1 Ta (×2); H to 1 Ta; N to 2 Ta"}, "after": {"eV_against_the_top_on_the_structures_mesh": -1.04, "parting_C6–H7_Å": 2.96, "bonded": "C to 1 Ta (×2); H to 3 Ta; N to 2 Ta"}}, "at_the_top": {"bonds_to_the_slab_Å": {"C5–Ta(s)": [2.39], "C6–Ta(s)": [2.39], "H7–Ta(s)": [1.92], "N10–Ta(s)": [2.05, 2.18]}, "own_bonds_Å": {"C1–C5": 1.5, "C5–C6": 1.46, "C5–N10": 1.35}, "bader_charge_e": -1.06, "bader_charges_e": {"C1": 0.02, "C5": 0.43, "C6": -0.19, "N10": -1.33}, "work_function_eV": {"clean": 4.28, "with_it": 3.69}, "d_band_centre_of_the_bonded_atoms_when_clean_eV": 0.93, "largest_move_of_a_slab_atom_Å": 0.15, "wavenumbers_cm-1": "995i 90 102 126 172 187 353 415 492 522 613 673 840 932 983 1008 1039 1114 1251 1341 1343 1401 1419 1428 1517 2933 2995 2997 3031 3081", "structure_Å": "C1 0.00 0.00 2.47; H2 0.36 1.00 2.73; H3 0.78 -0.55 1.93; H4 -0.21 -0.54 3.41; C5 -1.25 0.07 1.65; C6 -2.25 1.11 1.88; H7 -2.29 2.31 0.92; H8 -2.06 1.78 2.72; H9 -3.30 0.80 1.80; N10 -1.44 -0.68 0.55; Ta(s) -1.76 1.08 -0.45; Ta(s) -0.47 -1.60 -1.18"}}, "run_times": ["a search for a fragment's poses with the learned potential PET-MAD (106 atoms): 550 s on 16 vCPUs (Intel Xeon).", "a search for a step's saddles with the learned potential PET-MAD (106 atoms): 2,062 s on 16 vCPUs (Intel Xeon).", "rev-vdW-DF2 search for a saddle and its ends in our DFT code, with the learned potential PET-MAD choosing the steps, 2 runs (106 atoms): 722 to 2,767 s each on 16 vCPUs (AMD EPYC, Intel Xeon).", "rev-vdW-DF2 relaxation of a slab in our DFT code (96 atoms): 72 s on 16 vCPUs (AMD EPYC).", "rev-vdW-DF2 single point on a slab in our DFT code, with a search for lower electronic states, 3 runs (96 to 106 atoms): 88 to 674 s each on 16 vCPUs (AMD EPYC, Intel Xeon).", "r²SCAN+rVV10 single point on a slab in our DFT code, with a search for lower electronic states, 2 runs (96 to 106 atoms): 280 to 418 s each on 16 vCPUs (AMD EPYC).", "optB88-vdW single point on a slab in our DFT code, with a search for lower electronic states, 2 runs (96 to 106 atoms): 127 to 157 s each on 16 vCPUs (Intel Xeon).", "RPBE single point on a slab in our DFT code, with a search for lower electronic states, 2 runs (96 to 106 atoms): 103 to 116 s each on 16 vCPUs (Intel Xeon).", "searches for saddles and their ends with a learned potential, and not DFT (106 atoms): 18 s on one shared H100.", "rev-vdW-DF2 force constants of an adsorbate by finite differences in our DFT code, 2 runs (106 atoms): 878 to 1,617 s each on 16 vCPUs (AMD EPYC, Intel Xeon)."]}